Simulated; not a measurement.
{"formula": "CdAl4P4Se", "space_group": "R3m", "property": "surface energy and band edges", "of": {"face": "(1 0 -1 1)", "terminations": ["half a plane of Al, with Se at 0.53 Å beneath it as cut", "half a plane of Al, with P at 0.16 Å and Cd at 0.69 Å beneath it as cut"]}, "method": {"name": "r²SCAN on a slab", "program": "dft"}, "notes": ["The cut leaves half of one plane on each side, and a face that ends in a whole plane can have very different values.", "The cut breaks 7.8 Al–P (2.38 to 2.39 Å) and 3.1 Cd–Se (2.63 Å) bonds per nm², for the two new faces together.", "The slab's two sides differ, so its energy and stress are their means, and any pair of numbers is in the order of the terminations.", "The slab is bare and stoichiometric. A learned potential (PET-OMat) chose its cut.", "The remaining notes are on the crystal's structure and ground state.", "The gap in r²SCAN is typically 20 to 30% too narrow, by our tests."], "caution": "Some of these results are doubtful; see the notes after them.", "values": {"mean_surface_energy_J_per_m2": null, "ionisation_energy_eV": null, "electron_affinity_eV": null}, "structure": {"cell": {"a": 3.923, "c": 49.153}, "sites": [["Cd", "3a", 0, 0, 0], ["Al", "3a", 0, 0, 0.1938], ["Al", "3a", 0, 0, 0.3992], ["Al", "3a", 0, 0, 0.5909], ["Al", "3a", 0, 0, 0.7965], ["P", "3a", 0, 0, 0.0507], ["P", "3a", 0, 0, 0.2423], ["P", "3a", 0, 0, 0.4477], ["P", "3a", 0, 0, 0.845], ["Se", "3a", 0, 0, 0.6396]], "relaxed_in": "r²SCAN", "starting_structure": "a calculated one, made by putting other elements into a structure from the Materials Project or the Crystallography Open Database and relaxing it with the learned potential PET-OMat", "slab": {"atoms": 120, "thickness_A": 20.3, "surface_cell": {"a": 7.85, "b": 16.54, "gamma": 96.8}}}, "ground_state": {"method": "r²SCAN", "program": "dft", "energy_above_hull_meV_per_atom": 32, "magnetic_order": "none"}, "notes_on_the_results": {"notes": ["As cut, the slab has an electric field inside, from a polar cut or from charge that passes between its sides, and it wasn't relaxed. Another termination of this face needn't have one. Such a field tilts a slab's levels, and makes its energy depend on its thickness. So its figures are unreliable, and none is given as a value."], "on_the_method": {"known_error": "None applies, since it gives no value."}}, "run_times": {"this_property": ["The learned potential PET-OMat, first guess at the structure, which DFT may not use (10 atoms): 11 s on 4 vCPUs (AMD EPYC).", "The learned potential PET-OMat, screening and relaxations of candidate slabs, 4 runs (at most 128 atoms): from 42 s (1 face) to 7.0 min (15 faces) on 16 vCPUs (AMD EPYC), summing to 11 min.", "r²SCAN relaxation in a fixed cell, 7 runs (cell with vacuum): from 16 s (20 atoms, 15 k-points, 5 steps) to 72 s (90 atoms, 6 k-points, 6 steps) on 16 vCPUs (AMD EPYC), summing to 4.8 min.", "r²SCAN single point, 21 runs: from 13 s (10 atoms, 272 k-points) to 6.1 min (120 atoms, 28 k-points, cell with vacuum) on 16 vCPUs, summing to 38 min.", "r²SCAN single point, 6 runs: from 13 s (10 atoms, 78 k-points) to 31 s (60 atoms, 2 k-points, cell with vacuum) on 4 vCPUs (AMD EPYC), summing to 2.1 min.", "r²SCAN single point with band energies, 2 runs (90 atoms, cell with vacuum): 2.3 min (6 k-points, bands at 17 k-points) and 2.9 min (16 k-points, bands at 15 k-points) on 16 vCPUs (AMD EPYC).", "r²SCAN single point with band energies (10 atoms, 49 k-points, bands at 1 k-point): 6 s on 4 vCPUs (AMD EPYC).", "HSE06 single point with band energies (10 atoms, 49 k-points, bands at 1 k-point): 14 s on 16 vCPUs (AMD EPYC).", "HSE06 single point, 3 runs (cell with vacuum): from 48 s (20 atoms, 18 k-points) to 2.7 min (60 atoms, 5 k-points) on 16 vCPUs (AMD EPYC), summing to 4.4 min.", "Together these used 17 vCPU-hours.", "These runs were for 6 cuts of its faces together."]}}